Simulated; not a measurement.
{"title": "Selective deposition: Hf(NMe₂)₄ [tetrakis(dimethylamido)hafnium] on a layer of the inhibitor thiophene on bare Ru(0001)", "layer": {"each_molecule_binds_by": "thiophene → C₄H₄S*", "molecules_in_the_full_cell": 4, "molecules_per_nm2": 2.5, "note": "The layer is taken as given here, whether or not it would form and last at a process's temperature."}, "notation": "A star marks what is bound to the surface, and an inhibitor's group is written as its formula in square brackets.", "series": [{"series": "Selective deposition: Hf(NMe₂)₄ [tetrakis(dimethylamido)hafnium] on a layer of thiophene on each surface", "what_changes": "the surface"}, {"series": "Selective deposition: each precursor on a layer of thiophene on bare Ru(0001)", "what_changes": "the precursor"}, {"series": "Selective deposition: Hf(NMe₂)₄ [tetrakis(dimethylamido)hafnium] on a layer of each inhibitor on bare Ru(0001)", "what_changes": "the inhibitor"}], "method": {"slab": "The slab was cut from the bulk crystal, with 4 atomic layers. The lowest 2 are held at the bulk's places. Its pattern was then repeated in a wider cell. Learned potentials proposed the layer's packing. For this record DFT relaxed all but the 50 held atoms of the slab's 136 (Ru₁₀₀C₁₆H₁₆S₄), in a periodic cell of 13.49 by 13.49 Å at 120° (1.57 nm²) that is 27.5 Å high. Those atoms and that height are the full layer's.", "dft": "Plane-wave PAW DFT, with a cutoff of 510 eV (around which the plane waves fade out), a 2×2 mesh of k-points shifted from Γ by 0.5 and 0.5 of a step, Gaussian smearing of 0.2 eV and a dipole correction. Each gas is one molecule in a box, at the same cutoff. Structures were converged on r²SCAN+rVV10's own forces, to 0.05 eV/Å, or at worst 0.1, unless a doubt says otherwise, by our optimiser, in which a learned potential only chooses the next point. Each energy is then a single point with a search for lower electronic states, magnetic ones included. The values in optB88-vdW and rev-vdW-DF2 are such single points on r²SCAN+rVV10's structures, and not those methods' own minima or saddles.", "search": "The structures were proposed by the potential PET-MAD (PET-MAD-S 1.6, learned from r²SCAN without spin), with D3(BJ) added. For binding, the whole precursor was dropped on the layer from up to 32 starts, and the lowest were briefly annealed with the layer. A reaction's own start counts as bound too, unless the potential's way in to it has a hump that would hinder it. A lower start behind such a hump is noted, or listed as a reaction if it binds by over 1.8 eV. Each search's energies count from the lowest, in DFT, of a few forms of the layer alone, among them any lower one that it had itself made. These reactions were searched, unless a note says otherwise: the sort that is fastest on the clean face and up to two others, at the roomiest places that the layer leaves, and the likeliest of a few sorts of attack on the inhibitor. For each, the precursor was lowered into the layer from up to 32 starts, held with its bonds half made, and annealed. The lowest structures were climbed to saddles, or scanned along those bonds. Where the top was low, the precursor was also drawn back out by stages, to look for a higher point on its way in. DFT then converged the best path's top and its products, but didn't follow the path between them. A saddle has a negative curvature in DFT along the reacting bonds, and may have soft unstable motions besides. Where none was reached, the top is a structure that springs held, without the springs' energy, which can lie above or below the true saddle. Where the way in has a top too, the values are for the one whose free energy at 500 K is estimated to be higher, and each rate takes whichever is higher by its own method and temperature. A second learned potential also annealed some of the best structures, and its structure is used where DFT found that clearly lower. A lower pose or path, or another reaction altogether, may exist.", "states": "All of these are r²SCAN+rVV10's, unless a key names another method. An atom's number is its place in the cell, and a bonded neighbour is any atom within about 1.3 times the sum of the covalent radii, which at a saddle can be a mere contact. Energies count from the surface before the step, with any arriving gas far away. The dipole is the whole cell's, and is positive where its positive end is on top. The room above a site is the mean distance to the inhibitors' nearest heavy atom from points 1.5, 3 and 4.5 Å above it, each counted up to 6 Å. Positions are those of the precursor and the atoms that hold it, with the vacuum along +z.", "rates": "Rates are by transition-state theory, from each named method's energies on r²SCAN+rVV10's structures, with a value for each temperature. The spread is the range of the methods' logarithms. rev-vdW-DF2 and optB88-vdW are close kin, so their agreement shows little. Gases are ideal, with their translation, rigid rotation, symmetry number and spin. Estimated vibrations come from a rule of ours, which turns a gas's rigid motions into soft vibrations and is fitted to calculated ones, so their prefactors are only typical ones. On 919 calculated states, most of them outside that fit, it misses the free energy's thermal part by 12% on average (about 13-fold in a rate at 280 °C), and by far more with bulky ligands, so it's shifted to match a like calculated state where there is one. For a bulky precursor that is bonded or reacting on an insulator's layer, that shift instead comes from fits of ours to how tightly its structure is held, made on about 4,000 calculated states. With each face left out in turn, they miss those states' thermal part by 5% on average (about threefold in a rate at 250 °C). They're less sure in the most crowded states, and at a top that is no saddle. On a conductor's layer the same fits are used, and are less sure, since they were made on insulators. They're corrected there by half of their mean miss on the clean face, for that precursor or else for others. Every site is taken to cover 0.2 nm², to match the calculated one, to ignore its neighbours and to trap each molecule that strikes it while it's empty. Desorption follows from that by detailed balance. “At once” marks a constant over kT/h, about 10¹³ s⁻¹, where this theory fails and no spread is given. A reaction's rate is how fast an unreacted site is converted for good, if that were its only reaction. A product can fall back until its by-product leaves, or until a further step uses it up, which is assumed to take a second. Only the time that a site spends unreacted is counted, so a rate can exceed that step's. An H atom that splits off an arriving molecule on a metal is assumed not to return. The rate includes the wait for a molecule, so it can't exceed the collisions, and methods that all reach that limit may still differ on the barrier. Tunnelling, other conformers and a weakly bound molecule's free gliding are left out, so the spread isn't the whole error. These are single steps on an ideal face, and not rates of growth."}, "known_errors": ["This method's transition states missed our check against measurements: r²SCAN+rVV10 put 18 of 19, mostly of small molecules on silicon and metals, lower against the gas than experiments do, and was off by 0.38 eV on average (76% of their mean size, or 3.7 decades in a rate at 250 °C), and rev-vdW-DF2 by 0.30 eV (59%). A second check judged r²SCAN+rVV10's mean errors by pass marks that we fixed beforehand. Its measurements are mostly of small molecules, and its desorptions mostly of weakly bound ones, near 200 K. The 55 free-energy barriers to desorption from metals were 22% off, mostly too high, which passes, but is no better than guessing one value for all (rev-vdW-DF2 was 30% off, mostly too low, and misses). Without Au and Ag r²SCAN+rVV10's error is 32%, which would miss. The 31 on bare oxides and graphite were 18% off, which passes (rev-vdW-DF2 was 29% off, and misses). The 20 prefactors of desorption were 1.5 decades off, mostly too high, which only just passes, but is no better than guessing one value for all. The 16 free-energy barriers to a first reaction on metals were 26% off, mostly too low, which misses (rev-vdW-DF2 was 26% off, mostly too low, and misses). The 14 free-energy barriers to a layer's decomposition on metals were 51% off, mostly too high, which misses, and is no better than guessing one value for all (rev-vdW-DF2 was 50% off, and misses). The worst was four times too high, in a perfect layer that left its fragments no free site, and 3 more layers gave no value. The 10 chances that a precursor reacts at a collision were 4.2 decades off, too high in 8, which misses, and is no better than guessing one value for all (rev-vdW-DF2 was 4.0 decades off, too high in 8, and misses). About half of those references are our estimates from the dose that saturates a face, whereas the calculation is for its best site. The 12 chances that H₂ or CH₄ reacts at a collision with a metal were 1.6 decades off, too high in 12, which passes (rev-vdW-DF2 was 1.0 decades off, too high in 10, and passes). The 43 full layers' densities were 27% off, which misses. On metals the outcome was right for 42 of 43 molecules that react on heating, and 18 of 27 that leave whole, which misses. Another 5 of its slowest cases hadn't ended. No rate was checked for a precursor of Mo, Ru or Hf, on a native oxide, or for any precursor on a layer.", "The layer is one packing in a small periodic cell, on an ideal slab, and a missing molecule repeats in every cell. A real layer has a range of gaps, and boundaries and dirt, and can spread aside to make room. A co-reactant can also change it, as by hydrolysing a silane's remaining ligands. So these numbers don't say whether a real film grows. No barrier in a layer has been checked against a measurement.", "Forty cases on layers were searched again, from another seed and with twice the effort. In r²SCAN+rVV10, 76 bound states moved by 0.06 eV on average (5% of the binding), and three were lower by 0.2 to 0.9 eV. 126 reactions' tops moved by 0.15 eV (13% of their mean distance from the gas's level): 12 were lower by 0.2 to 1.3 eV, and 14 higher by 0.2 to 1.0. So the fastest rate at 250 °C moved over a hundredfold on 17 of 75 faces. Both searches share their potentials and their rules for sites, and can miss the same path.", "Outside the rates, energies are electronic ones, extrapolated to no smearing, with no zero-point, thermal or entropy terms and no spin–orbit coupling. They hold for this slab and coverage, and the slab's size wasn't varied for this case.", "These are calculated steps on ideal slabs, and no forecast of whether or where a film grows, even where the methods agree. A rule that we built on such steps called 22 of 50 published cases of selective deposition rightly (44%), where always saying “no selectivity” gets 25."], "on_the_full_layer": {"the_layer_alone": {"room_above_the_roomiest_site_Å": 3.6, "work_function_eV": 3.76, "dipole_e_Å": 1.19}, "binding": {"value": {"quantity": "adsorption energy of the whole precursor, which is negative where it binds", "eV": {"r²SCAN+rVV10": -1.03, "optB88-vdW": -1.09, "rev-vdW-DF2": -0.8}, "agreement": "The slab's 3 methods with dispersion agree on the sign, and span 0.29 eV, or 28% of r²SCAN+rVV10's value."}, "held_by": "bonding of its Hf to an inhibitor's S", "shortest_distances_Å": {"its Hf to an inhibitor's S": 3.14}, "height_of_its_Hf_above_the_undisturbed_layer's_highest_heavy_atom_Å": 2.6, "bader_charge_of_the_bound_molecule_e": 0.0}, "reactions": [{"sort": "scission of one of its C–H bonds", "equation": "Hf(NMe₂)₄ → C₈H₂₃HfN₄* + H*, by C–H scission", "outcome": "DFT converged a saddle, which in the learned potential leads from the whole precursor to the products. On the way in between the inhibitors, the potential found no hump that lay above both its own top of the reaction and a level 1.1 eV under the gas.", "values": [{"quantity": "energy of the saddle, from the layer and the gas apart", "eV": {"r²SCAN+rVV10": -0.55, "optB88-vdW": -0.51, "rev-vdW-DF2": -0.3}, "agreement": "The slab's 3 methods with dispersion agree on the sign, and span 0.25 eV, or 45% of r²SCAN+rVV10's value."}, {"quantity": "barrier, from the bound precursor to the saddle", "eV": {"r²SCAN+rVV10": 0.48, "optB88-vdW": 0.58, "rev-vdW-DF2": 0.5}, "agreement": "The slab's 3 methods with dispersion span 0.10 eV, or 21% of r²SCAN+rVV10's value."}, {"quantity": "that top less the same reaction's on the clean face, each from its own reactants apart, in its own cell and at its own best site, which needn't be the same one", "eV": {"r²SCAN+rVV10": 3.02, "optB88-vdW": 2.22, "rev-vdW-DF2": 2.54}, "agreement": "The slab's 3 methods with dispersion agree on the sign, and span 0.80 eV, or 26% of r²SCAN+rVV10's value."}, {"quantity": "reaction energy with all the products on the surface, from the layer and the gas apart", "eV": {"r²SCAN+rVV10": -0.74, "optB88-vdW": -0.68, "rev-vdW-DF2": -0.47}, "agreement": "The slab's 3 methods with dispersion agree on the sign, and span 0.27 eV, or 36% of r²SCAN+rVV10's value."}], "states": [{"state": "the reaction's top", "energy_eV": -0.55, "lengths_Å": {"C138–H142": 1.79, "H142–Ru92": 1.72, "C138–Ru92": 3.1}, "height_of_its_Hf_above_the_undisturbed_layer's_highest_heavy_atom_Å": 2.3, "bonded_neighbours_Å": {"Ru92": "H142 1.72, 9 Ru at 2.56 to 2.78", "C138": "H143 1.08, H141 1.09, N139 1.32", "H142": "Ru92 1.72"}, "bader_charges_e": {"Ru92": 0.05, "C138": 0.61, "H142": -0.19}, "work_function_eV": 3.18, "dipole_e_Å": 1.69}, {"state": "the products on the surface", "energy_eV": -0.74, "lengths_Å": {"C138–H142": 2.59, "H142–Ru92": 1.85, "C138–Ru92": 3.18}, "height_of_its_Hf_above_the_undisturbed_layer's_highest_heavy_atom_Å": 2.2, "bonded_neighbours_Å": {"Ru92": "H142 1.85, 9 Ru at 2.57 to 2.73", "C138": "H143 1.08, H141 1.09, N139 1.29", "H142": "Ru92 1.85, Ru93 1.88, Ru88 1.88"}, "bader_charges_e": {"Ru92": 0.06, "C138": 0.66, "H142": -0.27}, "work_function_eV": 3.03, "dipole_e_Å": 1.82}]}, {"sort": "scission of its Hf–NMe₂ bond", "equation": "Hf(NMe₂)₄ → Hf(NMe₂)₃* + NMe₂*"}], "not_searched": ["No attack on the inhibitor was searched, since none of the usual sorts suits it and this precursor."], "rates": {"celsius": [150, 250, 350], "gas_pressure_Pa": 10, "log10_collisions_with_a_site_per_second": [4.1, 4.1, 4.0], "the_whole_molecule": {"vibrations": "estimated", "entropy_of_adsorption_J_per_mol_K_at_250_C_and_1_bar": -243, "desorption": {"log10_prefactor_per_second_at_250_C": 20.6, "arrhenius_activation_energy_eV_at_250_C": {"r²SCAN+rVV10": 1.04, "rev-vdW-DF2": 0.81, "optB88-vdW": 1.1}, "log10_rate_constant_per_second": {"r²SCAN+rVV10": [8.1, 10.5, 12.1], "rev-vdW-DF2": [10.9, 12.8, "at once"], "optB88-vdW": [7.5, 10.0, 11.7], "spread": [3.4, 2.8, null]}}, "log10_share_of_sites_taken_if_it_did_not_react": {"r²SCAN+rVV10": [-4.0, -6.4, -8.1], "rev-vdW-DF2": [-6.8, -8.7, -10.0], "optB88-vdW": [-3.4, -5.9, -7.6], "spread": [3.4, 2.8, 2.4]}}, "reactions": [{"equation": "Hf(NMe₂)₄ → C₈H₂₃HfN₄* + H*, by C–H scission", "note": "By r²SCAN+rVV10 at 150 °C its H could return within a second, so its rate holds only if that H is carried off.", "vibrations": "estimated", "over_its_transition_state_from_the_bound_molecule": {"log10_prefactor_per_second_at_250_C": 13.0, "arrhenius_activation_energy_eV_at_250_C": {"r²SCAN+rVV10": 0.44, "rev-vdW-DF2": 0.45, "optB88-vdW": 0.53}, "log10_rate_constant_per_second": {"r²SCAN+rVV10": [7.8, 8.8, 9.5], "rev-vdW-DF2": [7.6, 8.6, 9.3], "optB88-vdW": [6.7, 7.9, 8.7], "spread": [1.1, 0.9, 0.8]}}, "log10_reverse_rate_constant_per_second": {"r²SCAN+rVV10": [10.0, 10.6, 10.9], "rev-vdW-DF2": [10.2, 10.7, 11.1], "optB88-vdW": [10.3, 10.7, 11.1], "spread": [0.3, 0.1, 0.2]}, "log10_chance_that_a_colliding_molecule_reacts_before_it_leaves": {"r²SCAN+rVV10": [-0.5, -1.8, -2.7], "rev-vdW-DF2": [-3.3, -4.2, -4.7], "optB88-vdW": [-0.9, -2.1, -3.0], "spread": [2.8, 2.4, 2.0]}, "log10_rate_per_site_per_second_if_it_were_the_only_reaction": {"r²SCAN+rVV10": [3.6, 2.3, 1.4], "rev-vdW-DF2": [0.8, -0.1, -0.6], "optB88-vdW": [3.3, 2.0, 1.1], "spread": [2.8, 2.4, 2.0]}}, {"equation": "Hf(NMe₂)₄ → Hf(NMe₂)₃* + NMe₂*"}]}}, "on_the_layer_with_one_molecule_missing": {"the_layer_alone": {"room_above_the_roomiest_site_Å": 3.7, "work_function_eV": 3.99, "dipole_e_Å": 1.0}, "binding": {"value": {"quantity": "adsorption energy of the whole precursor, which is negative where it binds", "eV": {"r²SCAN+rVV10": -1.67, "optB88-vdW": -1.35, "rev-vdW-DF2": -1.18}, "agreement": "The slab's 3 methods with dispersion agree on the sign, and span 0.49 eV, or 29% of r²SCAN+rVV10's value."}, "held_by": "bonding of its Hf to an inhibitor's S and bonding of its N to the face's Ru", "shortest_distances_Å": {"its N to the face's Ru": 2.33, "its Hf to an inhibitor's S": 2.66}, "height_of_its_Hf_above_the_undisturbed_layer's_highest_heavy_atom_Å": 1.8, "bader_charge_of_the_bound_molecule_e": 0.12}, "reactions": [{"sort": "scission of one of its C–H bonds", "equation": "Hf(NMe₂)₄ → C₈H₂₃HfN₄* + H*, by C–H scission", "outcome": "DFT converged a saddle, which in the learned potential leads from the whole precursor to the products. On the way in between the inhibitors, the potential found no hump that lay above both its own top of the reaction and a level 1.1 eV under the gas.", "values": [{"quantity": "energy of the saddle, from the layer and the gas apart", "eV": {"r²SCAN+rVV10": -1.24, "optB88-vdW": -0.82, "rev-vdW-DF2": -0.76}, "agreement": "The slab's 3 methods with dispersion agree on the sign, and span 0.48 eV, or 39% of r²SCAN+rVV10's value."}, {"quantity": "barrier, from the bound precursor to the saddle", "eV": {"r²SCAN+rVV10": 0.43, "optB88-vdW": 0.53, "rev-vdW-DF2": 0.42}, "agreement": "The slab's 3 methods with dispersion span 0.11 eV, or 26% of r²SCAN+rVV10's value."}, {"quantity": "that top less the same reaction's on the clean face, each from its own reactants apart, in its own cell and at its own best site, which needn't be the same one", "eV": {"r²SCAN+rVV10": 2.34, "optB88-vdW": 1.91, "rev-vdW-DF2": 2.07}, "agreement": "The slab's 3 methods with dispersion agree on the sign, and span 0.43 eV, or 18% of r²SCAN+rVV10's value."}, {"quantity": "reaction energy with all the products on the surface, from the layer and the gas apart", "eV": {"r²SCAN+rVV10": -2.09, "optB88-vdW": -1.63, "rev-vdW-DF2": -1.57}, "agreement": "The slab's 3 methods with dispersion agree on the sign, and span 0.52 eV, or 25% of r²SCAN+rVV10's value."}], "states": [{"state": "the reaction's top", "energy_eV": -1.24, "lengths_Å": {"C131–H135": 1.54, "H135–Ru94": 1.68, "C131–Ru94": 2.29}, "height_of_its_Hf_above_the_undisturbed_layer's_highest_heavy_atom_Å": 1.5, "bonded_neighbours_Å": {"Ru94": "H135 1.68, C131 2.29, 9 Ru at 2.59 to 2.75", "C131": "H136 1.09, H137 1.10, N130 1.45, Ru94 2.29", "H135": "Ru94 1.68"}, "bader_charges_e": {"Ru94": 0.08, "C131": 0.17, "H135": -0.05}, "work_function_eV": 3.45, "dipole_e_Å": 1.46}, {"state": "the products on the surface", "energy_eV": -2.09, "lengths_Å": {"C131–H135": 2.52, "H135–Ru94": 1.86, "C131–Ru94": 2.16}, "height_of_its_Hf_above_the_undisturbed_layer's_highest_heavy_atom_Å": 1.5, "bonded_neighbours_Å": {"Ru94": "H135 1.86, C131 2.16, 9 Ru at 2.62 to 2.76", "C131": "H137 1.10, H136 1.10, N130 1.45, Ru94 2.16", "H135": "Ru99 1.84, Ru94 1.86, Ru98 1.89"}, "bader_charges_e": {"Ru94": 0.17, "C131": 0.15, "H135": -0.26}, "work_function_eV": 3.53, "dipole_e_Å": 1.39}], "positions_Å": {"the reaction's top": "Ru89 1.32 5.49 12.37; Ru94 0.04 7.77 12.33; S104 3.54 4.37 14.26; Hf128 2.66 6.20 16.10; C129 0.18 4.89 15.17; N130 1.02 5.92 14.54; C131 0.36 7.20 14.52; H132 -0.05 5.15 16.22; H133 -0.78 4.76 14.63; H134 0.69 3.92 15.13; H135 -0.90 7.30 13.64; H136 1.05 8.04 14.59; H137 -0.37 7.31 15.34; C138 0.86 8.34 17.46; N139 1.40 7.00 17.50; C140 0.90 6.30 18.67; H141 -0.24 8.34 17.41; H142 1.13 8.90 18.37; H143 1.24 8.91 16.61; H144 1.31 5.29 18.73; H145 -0.20 6.23 18.65; H146 1.17 6.83 19.60; C147 3.11 3.36 17.38; N148 3.39 4.77 17.35; C149 4.21 5.16 18.48; H150 2.51 3.05 16.51; H151 2.55 3.07 18.29; H152 4.03 2.76 17.36; H153 4.41 6.23 18.46; H154 3.71 4.93 19.44; H155 5.17 4.63 18.48; C156 5.32 7.37 15.35; N157 4.12 7.64 16.09; C158 4.26 8.85 16.87; H159 6.23 7.55 15.93; H160 5.34 6.34 14.98; H161 5.41 8.04 14.44; H162 3.35 9.05 17.44; H163 5.09 8.76 17.58; H164 4.45 9.72 16.24"}}], "not_searched": ["No further reaction was searched, since in the learned potential the precursor reacts freely with the face itself."], "rates": {"celsius": [150, 250, 350], "gas_pressure_Pa": 10, "log10_collisions_with_a_site_per_second": [4.1, 4.1, 4.0], "the_whole_molecule": {"vibrations": "estimated", "entropy_of_adsorption_J_per_mol_K_at_250_C_and_1_bar": -273, "desorption": {"log10_prefactor_per_second_at_250_C": 22.1, "arrhenius_activation_energy_eV_at_250_C": {"r²SCAN+rVV10": 1.66, "rev-vdW-DF2": 1.17, "optB88-vdW": 1.34}, "log10_rate_constant_per_second": {"r²SCAN+rVV10": [2.3, 6.1, 8.7], "rev-vdW-DF2": [8.1, 10.8, 12.6], "optB88-vdW": [6.1, 9.2, 11.3], "spread": [5.8, 4.7, 3.9]}}, "log10_share_of_sites_taken_if_it_did_not_react": {"r²SCAN+rVV10": [0.0, -2.0, -4.6], "rev-vdW-DF2": [-4.0, -6.7, -8.6], "optB88-vdW": [-2.0, -5.1, -7.2], "spread": [4.0, 4.7, 4.0]}}, "reactions": [{"equation": "Hf(NMe₂)₄ → C₈H₂₃HfN₄* + H*, by C–H scission", "note": "By r²SCAN+rVV10 at 250 °C its H could return within a second, so its rate holds only if that H is carried off.", "vibrations": "estimated", "over_its_transition_state_from_the_bound_molecule": {"log10_prefactor_per_second_at_250_C": 12.7, "arrhenius_activation_energy_eV_at_250_C": {"r²SCAN+rVV10": 0.38, "rev-vdW-DF2": 0.37, "optB88-vdW": 0.48}, "log10_rate_constant_per_second": {"r²SCAN+rVV10": [8.2, 9.0, 9.6], "rev-vdW-DF2": [8.3, 9.2, 9.7], "optB88-vdW": [7.0, 8.1, 8.8], "spread": [1.3, 1.1, 0.9]}}, "log10_reverse_rate_constant_per_second": {"r²SCAN+rVV10": [2.6, 4.6, 5.9], "rev-vdW-DF2": [3.1, 5.0, 6.3], "optB88-vdW": [3.1, 5.0, 6.3], "spread": [0.5, 0.4, 0.4]}, "log10_chance_that_a_colliding_molecule_reacts_before_it_leaves": {"r²SCAN+rVV10": [0.0, 0.0, 0.0], "rev-vdW-DF2": [-0.2, -1.7, -2.9], "optB88-vdW": [-0.1, -1.1, -2.4], "spread": [0.2, 1.7, 2.9]}, "log10_rate_per_site_per_second": {"r²SCAN+rVV10": [4.1, 4.1, 4.0], "rev-vdW-DF2": [3.9, 2.4, 1.2], "optB88-vdW": [4.1, 2.9, 1.6], "spread": [0.2, 1.7, 2.8]}}]}}, "run_times": ["annealing of the layer with the learned potential PET-MAD and D3(BJ), 2 runs (127 to 136 atoms): 324 to 341 s each on 16 vCPUs (Intel Xeon).", "search for the precursor's poses on the layer with the learned potential PET-MAD and D3(BJ), 2 runs (164 to 173 atoms): 702 to 924 s each on 16 vCPUs (AMD EPYC, Intel Xeon).", "search for the precursor's reaction in the layer with the learned potential PET-MAD and D3(BJ), 3 runs (164 to 173 atoms): 2,168 to 4,753 s each on 16 vCPUs (AMD EPYC, Intel Xeon).", "r²SCAN+rVV10 relaxation of a molecule in the DFT code, with the learned potential PET-MAD choosing the steps (37 atoms): 169 s on 16 vCPUs (AMD EPYC).", "r²SCAN+rVV10 single point of a molecule in the DFT code, with a search for lower electronic states (37 atoms): 47 s on 16 vCPUs (AMD EPYC).", "r²SCAN+rVV10 relaxation, with the learned potential PET-MAD choosing the steps, 16 runs (127 to 173 atoms): 64 to 1,016 s each on 16 vCPUs (AMD EPYC, Intel Xeon).", "anneals by molecular dynamics, and relaxations with a learned potential, and not DFT, 8 runs (164 to 173 atoms): 111 to 283 s each on one shared H100.", "r²SCAN+rVV10 single point, with a search for lower electronic states, 10 runs (127 to 173 atoms): 1,478 to 6,041 s each on 16 vCPUs (AMD EPYC, Intel Xeon).", "r²SCAN+rVV10 search for a saddle in the DFT code, with the learned potential PET-MAD choosing the steps, 6 runs (164 to 173 atoms): 401 to 8,078 s each on 16 vCPUs (AMD EPYC, Intel Xeon).", "rev-vdW-DF2 single point, with a search for lower electronic states, 10 runs (127 to 173 atoms): 555 to 1,709 s each on 16 vCPUs (AMD EPYC, Intel Xeon).", "optB88-vdW single point, with a search for lower electronic states, 10 runs (127 to 173 atoms): 683 to 3,333 s each on 16 vCPUs (AMD EPYC, Intel Xeon).", "rev-vdW-DF2 single point of a molecule in the DFT code, with a search for lower electronic states (37 atoms): 23 s on 16 vCPUs (AMD EPYC).", "optB88-vdW single point of a molecule in the DFT code, with a search for lower electronic states (37 atoms): 24 s on 16 vCPUs (AMD EPYC)."]}